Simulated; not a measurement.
{"formula": "Gd3RhAl3Ge2", "space_group": "P-62m", "property": "optical response and colour of a metal", "method": {"name": "r²SCAN", "program": "dft", "known_error": "In our tests on 21 metals, its reflectance near 633 nm missed the measured one by 4 percentage points in the median, but by 19 to 28 in copper, TiN and AuAl₂, and in an earlier test by 38 in VN."}, "notes": ["The spectrum is that of independent particles, without local fields or spin–orbit coupling. The free electrons' damping isn't calculated, but taken as 0.1 eV. The transitions between bands are smeared by 0.1 eV, and their lifetimes, which would smooth peaks and dips, are left out.", "A reflectance is a flat surface's at normal incidence, and the colour is that of its mirror reflection in daylight. They and ε are means over polarisations. The film is free-standing and has that mean ε, and the sunlight is AM1.5G. The sphere is far smaller than the wavelength, and a value for a range is a mean over photon energy. The dip is the lowest clear local minimum from 390 to 750 nm, and its place is only rough.", "These are the figures of the magnetic order that is given, and can change much with that order. The plasma energy and colour can be far off if the moments are false. r²SCAN misplaces the f levels of Gd, so the transitions from or to them are unreliable.", "The lowest plasmon is taken as the first energy at which ε₁ rises through zero with an ε₂ under 2, or under 5 if that zero is sharp. The strongest peak of energy loss can lie far higher. Over 8 eV ε₁ often grazes zero, so the plasmon can be many eV wide, and another zero could have counted. Its energy hasn't been tested against measurement.", "The remaining notes are on the crystal's structure and ground state.", "r²SCAN can choose the wrong magnetic order in a metal."], "caution": "The crystal's structure or ground state is in some doubt; see the notes after the results.", "structure": {"cell": {"a": 7.005, "c": 4.257}, "sites": [["Gd", "3f", 0.4126, 0, 0], ["Rh", "1a", 0, 0, 0], ["Al", "3g", 0.7727, 0, 0.5], ["Ge", "2d", "1/3", "2/3", 0.5]], "relaxed_in": "r²SCAN", "starting_structure": "a calculated one from the Open Quantum Materials Database"}, "values": {"unscreened_plasma_energy_of_free_electrons_eV": 2.46, "polarisation_of_plasmon_and_onset": "none, as they are those of the mean ε", "lowest_plasmon_eV": 15.12, "interband_onset_eV": null, "reflectance_percent": {"450 nm": 48, "550 nm": 48, "633 nm": 50, "650 nm": 50}, "permittivity_at_633_nm": {"ε1": 8.5, "ε2": 20}, "dip_in_reflectance": {"wavelength_nm": 480, "reflectance_percent": 47}, "interband_ε2": {"0.5 eV": 13, "0.75 eV": 9.2, "1 eV": 13, "1.25 eV": 21, "1.5 eV": 25, "2 eV": 19, "3 eV": 18, "5 eV": 9.9}, "colour_CIELAB": {"L*": 75, "a*": 1, "b*": 0, "C*": 1}, "sunlight_absorbed_by_an_opaque_piece_percent": 51, "daylight_through_a_10_nm_film_percent": 23, "width_of_hyperbolic_range_eV": 0.0, "absorption_of_a_small_sphere_in_water_um2_per_um3": {"400 to 700 nm": 11, "700 to 1350 nm": 3.2}, "mean_interband_ε2_from_800_to_2500_nm": 16}, "ground_state": {"method": "r²SCAN", "program": "dft", "energy_above_hull_meV_per_atom": 0, "magnetic_order": "ferromagnetic", "kind_of_order_is_decided_in_this_method": false}, "notes_on_the_results": {"notes": ["The free electrons' plasma energy is 2.46 eV (2.4 across c and 2.5 along c). The mean ε₁ first rises through zero at 0.47 eV, but with an ε₂ of 18 that is too damped to count as a plasmon. The lowest zero that is sharp, or has little loss, is the plasmon at 15.12 eV.", "Up to 8 eV, the mean ε₂ of the transitions between bands has a local peak of 25 at 1.5 eV. It is already over 1 at 0.3 eV, the lowest energy that is looked at, so no onset is given. A clear window, in which it stays under 1 just above the plasmon, is looked for only where the plasmon lies under 5 eV.", "At 633 nm, depending on the polarisation, it reflects 49% across c and 52% along c, a contrast of 3 points.", "The absorption of a small sphere of it in water has no strong, clear peak between 0.5 and 5 eV, but rises to 53 μm² per μm³ by 5 eV. The sphere's plasmon needs ε₁ near −3.5 and a small ε₂.", "From 4.39 eV to 4.62 eV, ε₁ is negative for one polarisation and positive for another, and that is the widest of several such stretches. But to count as hyperbolic it has to be larger in size than ε₂ in both, and no such range is 0.05 eV wide. Within that stretch it comes nearest at 4.52 eV, where ε is −4.4 + 12i across c and 0.58 + 11i along c.", "The remaining notes are on the crystal's structure and ground state.", "The magnetic order is undecided, since the lowest states are too close to rank with confidence."]}, "run_times": {"this_property": ["r²SCAN single point with independent-particle optics (9 atoms, 576 k-points, 161 bands, k·p interpolation between the k-points, spin-polarised): 9.6 min on 4 vCPUs (Intel Xeon)."]}}